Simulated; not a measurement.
{"formula": "Y6NiSe3S2", "space_group": "C2/m", "property": "magnetic ground state among collinear orders", "method": {"name": "r²SCAN", "program": "dft", "known_error": "On metals of V to Ni other than oxides and halides in our tests, it told rightly whether a magnet has a net moment or is an antiferromagnet in 82 of 96, made strong magnets' net moments 14% too large on average, and gave moments to 13 of 22 that have no magnetic order. Its competing phases and elements may have used any of our builds. Put on one zero, their energies agreed within 0.13 meV per atom in nine of ten, but about one magnetic run in fifty ended in another state."}, "structure": {"cell": {"a": 6.948, "b": 12.026, "c": 7.012, "beta": 109.49}, "sites": [["Y", "4i", 0.2424, 0, 0.769], ["Y", "8j", 0.2337, 0.1589, 0.2276], ["Ni", "2a", 0, 0, 0], ["Se", "2d", 0, 0.5, 0.5], ["Se", "4h", 0, 0.1741, 0.5], ["S", "4g", 0, 0.3341, 0]], "relaxed_in": "r²SCAN", "starting_structure": "a calculated one from the Alexandria database"}, "values": {"magnetic_order": "none", "kind_of_order_is_decided_in_this_method": true, "net_moment_μB_per_formula_unit": 0.0}, "ground_state": {"method": "r²SCAN", "program": "dft", "energy_above_hull_meV_per_atom": 0}, "notes_on_the_results": {"notes": ["No lower state came from starting with parallel spins. The first, coarse run had moments, which died in the relaxation."]}}